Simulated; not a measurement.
{"title": "A matched pair for the selective deposition of Ru: Ru(EtCp)₂, with SiMe₂(NMe₂)₂ as the inhibitor, on TiN(100) and on Si₃N₄", "precursor": "Ru(EtCp)₂ [bis(ethylcyclopentadienyl)ruthenium]", "inhibitor": "SiMe₂(NMe₂)₂ [bis(dimethylamino)dimethylsilane]", "co-reactant": "H₂ [hydrogen]", "series": ["Selective deposition: each precursor, after SiMe₂(NMe₂)₂ [bis(dimethylamino)dimethylsilane], on two surfaces. The first is bare TiN(100), and the second is amorphous Si₃N₄ with 4.3 NH₂ and 4.3 NH per nm²", "Selective deposition: Ru(EtCp)₂ [bis(ethylcyclopentadienyl)ruthenium], after each inhibitor, on two surfaces. The first is bare TiN(100), and the second is amorphous Si₃N₄ with 4.3 NH₂ and 4.3 NH per nm²"], "method": "Plane-wave PAW DFT, on periodic slabs. Learned potentials quenched any glass and proposed the poses and paths, and r²SCAN+rVV10 refined the lowest, so it gives the structures, bond lengths and charges. The other functionals' energies are single points on those structures, with hybrids only where the slab has a gap. A lower pose or path may exist, and only a few sorts of first reaction were searched. On a layer those were up to three sorts at what is left of the surface, and one attack on the inhibitor.", "known_errors": "Such calculations failed our test of whether they predict a measured selectivity. A kinetic rule, which we fixed beforehand, turned their energies into a call of growth on one surface, on the other, or with no selectivity. It was right for 22 of 50 published cases (44%), where always saying “no selectivity” is right for 25. Of the 25 selective cases it got 6 and had 3 backwards, and it called 9 of the other 25 selective. Where all the functionals agreed it was right for 19 of 38. On 24 further cases it got 11, as does that same guess. This tests the slabs, the energies and that rule together, and says nothing of any one energy's accuracy. The simpler comparisons of rates that are given here weren't tested themselves, and neither they nor the methods' agreement should be read as a forecast of whether or where a film grows. Each surface is one small, ideal patch, which is taken to stay as it is. A rate is that of the most reactive site that was found, however scarce, so a face with few such sites can seem as reactive as one with many. Steps, grain boundaries, dirt, later reactions, the precursor's decomposition in the gas and the growth of nuclei are left out, so a ratio of first steps' rates isn't a film's selectivity. This method's transition states missed our check against measurements: r²SCAN+rVV10 put 18 of 19, mostly of small molecules on silicon and metals, lower against the gas than experiments do, and was off by 0.38 eV on average (76% of their mean size, or 3.7 decades in a rate at 250 °C), and rev-vdW-DF2 by 0.30 eV (59%). A second check judged r²SCAN+rVV10's mean errors by pass marks that we fixed beforehand. Its measurements are mostly of small molecules, and its desorptions mostly of weakly bound ones, near 200 K. The 55 free-energy barriers to desorption from metals were 22% off, mostly too high, which passes, but is no better than guessing one value for all (rev-vdW-DF2 was 30% off, mostly too low, and misses). Without Au and Ag r²SCAN+rVV10's error is 32%, which would miss. The 31 on bare oxides and graphite were 18% off, which passes (rev-vdW-DF2 was 29% off, and misses). The 20 prefactors of desorption were 1.5 decades off, mostly too high, which only just passes, but is no better than guessing one value for all. The 16 free-energy barriers to a first reaction on metals were 26% off, mostly too low, which misses (rev-vdW-DF2 was 26% off, mostly too low, and misses). The 14 free-energy barriers to a layer's decomposition on metals were 51% off, mostly too high, which misses, and is no better than guessing one value for all (rev-vdW-DF2 was 50% off, and misses). The worst was four times too high, in a perfect layer that left its fragments no free site, and 3 more layers gave no value. The 10 chances that a precursor reacts at a collision were 4.2 decades off, too high in 8, which misses, and is no better than guessing one value for all (rev-vdW-DF2 was 4.0 decades off, too high in 8, and misses). About half of those references are our estimates from the dose that saturates a face, whereas the calculation is for its best site. The 12 chances that H₂ or CH₄ reacts at a collision with a metal were 1.6 decades off, too high in 12, which passes (rev-vdW-DF2 was 1.0 decades off, too high in 10, and passes). The 43 full layers' densities were 27% off, which misses. On metals the outcome was right for 42 of 43 molecules that react on heating, and 18 of 27 that leave whole, which misses. Another 5 of its slowest cases hadn't ended. No rate was checked for a precursor of Mo, Ru or Hf, on a native oxide, or for any precursor on a layer. The Si₃N₄ slab isn't in its lowest form. The values here count from the slab as it was prepared, unless they say otherwise.", "definitions": "Energies are electronic ones, in eV, with no zero-point term. A binding energy, a top and a reaction energy count from the surface and the molecule apart, and are negative where they lie lower. A reaction's top is its highest saddle, or what stands in for one, and its products may lie higher still. Its barrier is that top above the whole molecule's bound state, as it's given. No barrier was searched between that state and the gas or a path's start, so the desorption barrier is taken as the binding's size. A reaction's values are those of the site where its path was followed, and its product may lie lower at another. A table of the fastest reaction's rates takes each method's own fastest at each temperature. But on a layer each reaction's way in from the gas was followed too, and gives the top where it's the harder step. A layer's loss counts from the intact layer, with any co-reactant apart. It's that of one of the better-held molecules, so a weaker one may go sooner, and the last ones later. A method that has no value for it is given r²SCAN+rVV10's in the fates. Those and the uptakes are a freshly dosed layer's, before any co-reactant. A star marks what is bound to the surface, and ·H a molecule or ligand that has taken up a hydrogen.", "rates": {"about": "Rates are by transition-state theory, from each named method's energies on r²SCAN+rVV10's structures, with a value for each temperature. The spread is the range of the methods' logarithms. rev-vdW-DF2 and optB88-vdW are close kin, so their agreement shows little. Gases are ideal, with their translation, rigid rotation, symmetry number and spin. Calculated vibrations are r²SCAN+rVV10's harmonic ones, of the whole molecule and of the surface's light atoms that it engages. A small imaginary one counts as real, and any under 50 cm⁻¹ is raised to that. Estimated vibrations come from a rule of ours, which turns a gas's rigid motions into soft vibrations and is fitted to calculated ones, so their prefactors are only typical ones. On 919 calculated states, most of them outside that fit, it misses the free energy's thermal part by 12% on average (about 13-fold in a rate at 280 °C), and by far more with bulky ligands, so it's shifted to match a like calculated state where there is one. For a bulky precursor that is bonded or reacting on an insulator's layer, that shift instead comes from fits of ours to how tightly its structure is held, made on about 4,000 calculated states. With each face left out in turn, they miss those states' thermal part by 5% on average (about threefold in a rate at 250 °C). They're less sure in the most crowded states, and at a top that is no saddle. On a conductor's layer the same fits are used, and are less sure, since they were made on insulators. They're corrected there by half of their mean miss on the clean face, for that precursor or else for others. Every site is taken to cover 0.2 nm², to match the calculated one, to ignore its neighbours and to trap each molecule that strikes it while it's empty. Desorption follows from that by detailed balance. “At once” marks a constant over kT/h, about 10¹³ s⁻¹, where this theory fails and no spread is given. A reaction's rate is how fast an unreacted site is converted for good, if that were its only reaction. A product can fall back until its by-product leaves, or until a further step uses it up, which is assumed to take a second. Only the time that a site spends unreacted is counted, so a rate can exceed that step's. A layer's group that leaves as a molecule counts as lost only once it's in the gas. An H atom that splits off an arriving molecule on a metal is assumed not to return. The rate includes the wait for a molecule, so it can't exceed the collisions, and methods that all reach that limit may still differ on the barrier. Tunnelling, other conformers and a weakly bound molecule's free gliding are left out, so the spread isn't the whole error. These are single steps on an ideal face, and not rates of growth.", "celsius": [150, 250, 350], "pressures_Pa": {"precursor": 10, "inhibitor": 100, "co-reactant": 100}}, "surfaces": {"TiN(100)": {"is": "bare TiN(100)", "work_function_eV": {"r²SCAN+rVV10": 2.79}}, "Si₃N₄": {"is": "amorphous Si₃N₄ with 4.3 NH₂ and 4.3 NH per nm²", "note": "This is one patch of 1.2 nm² of one glass, whose sites differ from each other and from other patches'. Its top has tetrahedra that share an edge, which may be unusually reactive.", "slab's_band_edges_from_the_vacuum_eV": {"r²SCAN+rVV10": {"highest_filled": -4.53, "lowest_empty": -0.76}, "HSE06-D3(BJ)": {"highest_filled": -5.15, "lowest_empty": -0.75}}}}, "precursor_on_the_clean_surfaces": {"TiN(100)": {"cell": "1.16 nm², 104 atoms before the gas, 3×3 k-points and 510 eV", "doubts": ["Some of these results are doubtful; see the notes after them."], "whole_molecule": {"held_by": "no bond or hydrogen bond, going by distances", "shortest_distances_Å": {"its C to the face's Ti": 2.78}, "bader_charge_of_the_bound_molecule_e": -0.08, "binding_energy_eV": {"r²SCAN+rVV10": -1.09, "rev-vdW-DF2": -0.86, "optB88-vdW": -1.1, "spread": "0.24 eV (22%)"}, "vibrations": "calculated", "desorption": {"log10_prefactor_per_second_at_250_C": 17.9, "log10_rate_constant_per_second": {"r²SCAN+rVV10": [5.9, 8.2, 9.8], "rev-vdW-DF2": [8.6, 10.4, 11.6], "optB88-vdW": [5.8, 8.2, 9.7], "spread": [2.8, 2.2, 1.9]}}}, "fastest_reaction_by_r²SCAN+rVV10_at_250_C": {"equation": "Ru(EtCp)₂ → C₁₄H₁₇Ru* + H*, by C–H scission, on the face's metal atoms", "doubts": ["Some of these results are doubtful; see the notes after them."], "sort": "scission of one of its C–H bonds on the face's metal atoms", "lengths_at_its_top_Å": {"C–H, parting": 2.07}, "bader_charge_of_the_gas's_atoms_at_its_end_e": -1.14, "reaction_energy_eV": {"r²SCAN+rVV10": -0.68, "rev-vdW-DF2": -0.2, "optB88-vdW": -0.58, "spread": "0.48 eV (71%)"}, "vibrations": "calculated", "log10_prefactor_per_second_at_250_C": 13.2, "notes_on_the_results": {"doubts": ["By r²SCAN+rVV10 at 250 °C its H could return within a second, so its rate holds only if that H is carried off.", "On its path the molecule comes near its periodic image, so the values include that contact.", "Its reaction energy is that of a lower form of the product, to which no way was calculated."]}}, "other_reactions": [{"equation": "Ru(EtCp)₂ → C₁₄H₁₇Ru* + H*, by C–H scission, with the H going to the face's N", "doubts": ["Some of these results are doubtful; see the notes after them."], "r²SCAN+rVV10": {"reaction_energy_eV": -0.38}, "notes_on_the_results": {"doubts": ["At 250 °C its product mostly falls back.", "On its path the molecule comes near its periodic image, so the values include that contact."]}}, {"equation": "Ru(EtCp)₂ → Ru(EtCp)* + EtCp*", "r²SCAN+rVV10": {"reaction_energy_eV": -1.98}}], "notes_on_the_results": {"doubts": ["The program warned of the electronic state or energy of the bound molecule (density in vacuum)."]}}, "Si₃N₄": {"cell": "1.16 nm², 105 atoms before the gas, 1×1 k-points and 510 eV", "doubts": ["Some of these results are doubtful; see the notes after them."], "whole_molecule": {"held_by": "no bond or hydrogen bond, going by distances", "shortest_distances_Å": {"its H to the face's Si": 2.65}, "bader_charge_of_the_bound_molecule_e": -0.01, "binding_energy_eV": {"r²SCAN+rVV10": -0.91, "rev-vdW-DF2": -0.8, "optB88-vdW": -1.08, "HSE06-D3(BJ)": -1.05, "ωB97M-V": -1.04, "spread": "0.28 eV (31%)"}, "vibrations": "calculated", "desorption": {"log10_prefactor_per_second_at_250_C": 17.6, "log10_rate_constant_per_second": {"r²SCAN+rVV10": [8.0, 9.8, 11.0], "rev-vdW-DF2": [9.3, 10.9, 12.0], "optB88-vdW": [6.0, 8.2, 9.7], "HSE06-D3(BJ)": [6.3, 8.5, 9.9], "ωB97M-V": [6.5, 8.6, 10.0], "spread": [3.3, 2.7, 2.3]}}}, "fastest_reaction_by_r²SCAN+rVV10_at_250_C": {"equation": "N–H* + Ru(EtCp)₂ → N–Ru(EtCp)* + EtCpH", "doubts": ["Some of these results are doubtful; see the notes after them."], "sort": "exchange of its EtCp with the face's N–H", "lengths_at_its_top_Å": {"N–H, parting": 1.43, "H–C, forming": 1.29, "Ru–N, forming": 2.11}, "reaction_energy_with_the_by_product_in_the_gas_eV": {"r²SCAN+rVV10": 1.74, "rev-vdW-DF2": 1.67, "optB88-vdW": 1.47, "HSE06-D3(BJ)": 1.69, "ωB97M-V": 1.82, "spread": "0.35 eV (20%)"}, "desorption_barrier_of_the_by_product_eV": {"r²SCAN+rVV10": 0.66, "rev-vdW-DF2": 0.56, "optB88-vdW": 0.74, "HSE06-D3(BJ)": 0.54, "ωB97M-V": 0.48, "spread": "0.26 eV (39%)"}, "vibrations": "calculated", "log10_prefactor_per_second_at_250_C": 12.3, "notes_on_the_results": {"doubts": ["A stretch of its way has no located saddle, and a higher one may lie there.", "A path with a saddle 0.18 eV lower was passed over, for its poorer product or its other stages."]}}, "notes_on_the_results": {"doubts": ["The bound molecule comes within 2.7 Å of its periodic image, so its energy includes that contact."]}}}, "inhibitor_on_the_clean_surfaces": {"TiN(100)": {"cell": "1.16 nm², 104 atoms before the gas, 3×3 k-points and 510 eV", "whole_molecule": {"held_by": "2 bonds between its N and the face's Ti", "shortest_distances_Å": {"its N to the face's Ti": 2.5}, "its_most_stretched_bond": "Si–N, by 4%", "bader_charge_of_the_bound_molecule_e": -0.07, "binding_energy_eV": {"r²SCAN+rVV10": -1.43, "rev-vdW-DF2": -1.17, "optB88-vdW": -1.4, "spread": "0.26 eV (18%)"}, "vibrations": "calculated", "desorption": {"log10_prefactor_per_second_at_250_C": 20.5, "log10_rate_constant_per_second": {"r²SCAN+rVV10": [4.8, 7.8, 9.8], "rev-vdW-DF2": [7.9, 10.3, 11.9], "optB88-vdW": [5.2, 8.2, 10.1], "spread": [3.1, 2.5, 2.1]}}}, "fastest_reaction_by_r²SCAN+rVV10_at_250_C": {"equation": "SiMe₂(NMe₂)₂ → SiMe₂(NMe₂)* + NMe₂*", "doubts": ["Some of these results are doubtful; see the notes after them."], "sort": "scission of its Si–NMe₂ bond", "lengths_at_its_top_Å": {"Si–N, parting": 2.28}, "bader_charge_of_the_gas's_atoms_at_its_end_e": 0.17, "reaction_energy_eV": {"r²SCAN+rVV10": -1.52, "rev-vdW-DF2": -1.19, "optB88-vdW": -1.42, "spread": "0.33 eV (22%)"}, "vibrations": "calculated", "log10_prefactor_per_second_at_250_C": 11.1, "notes_on_the_results": {"doubts": ["Its reaction energy is that of a lower form of the product, to which no way was calculated."]}}, "other_reactions": [{"equation": "SiMe₂(NMe₂)₂ → C₆H₁₇N₂Si* + H*, by C–H scission, with the H going to the face's N", "r²SCAN+rVV10": {"reaction_energy_eV": -0.26}, "notes_on_the_results": {"doubts": ["At 250 °C its product mostly falls back."]}}, {"equation": "SiMe₂(NMe₂)₂ → C₆H₁₇N₂Si* + H*, by C–H scission, on the face's metal atoms", "r²SCAN+rVV10": {"reaction_energy_eV": -1.25}}]}, "Si₃N₄": {"cell": "1.16 nm², 105 atoms before the gas, 1×1 k-points and 510 eV", "whole_molecule": {"held_by": "1 hydrogen bond between its N and the face's H", "shortest_distances_Å": {"its N to the face's H": 2.31}, "bader_charge_of_the_bound_molecule_e": 0.0, "binding_energy_eV": {"r²SCAN+rVV10": -0.75, "rev-vdW-DF2": -0.66, "optB88-vdW": -0.92, "HSE06-D3(BJ)": -0.81, "ωB97M-V": -0.87, "spread": "0.26 eV (35%)"}, "vibrations": "calculated", "desorption": {"log10_prefactor_per_second_at_250_C": 18.2, "log10_rate_constant_per_second": {"r²SCAN+rVV10": [10.6, 12.0, 13.0], "rev-vdW-DF2": [11.7, 12.9, "at once"], "optB88-vdW": [8.6, 10.4, 11.7], "HSE06-D3(BJ)": [9.9, 11.5, 12.5], "ωB97M-V": [9.2, 11.0, 12.1], "spread": [3.1, 2.5, null]}}}, "fastest_reaction_by_r²SCAN+rVV10_at_250_C": {"equation": "N–H* + SiMe₂(NMe₂)₂ → N–SiMe₂(NMe₂)* + HNMe₂", "sort": "exchange of its NMe₂ with the face's N–H", "lengths_at_its_top_Å": {"N–H, parting": 1.69, "H–N, forming": 1.07, "Si–N, forming": 2.45}, "reaction_energy_with_the_by_product_in_the_gas_eV": {"r²SCAN+rVV10": -0.47, "rev-vdW-DF2": -0.41, "optB88-vdW": -0.56, "HSE06-D3(BJ)": -0.62, "ωB97M-V": -0.55, "spread": "0.21 eV (45%)"}, "desorption_barrier_of_the_by_product_eV": {"r²SCAN+rVV10": 0.43, "rev-vdW-DF2": 0.41, "optB88-vdW": 0.52, "HSE06-D3(BJ)": 0.48, "ωB97M-V": 0.45, "spread": "0.11 eV (26%)"}, "vibrations": "calculated", "log10_prefactor_per_second_at_250_C": 11.3}}}, "inhibitor_layers": {"TiN(100)": {"form": "a layer of SiC₄H₁₂N and C₂H₆N from SiMe₂(NMe₂)₂, held by Si–N and N–Ti bonds (SiMe₂(NMe₂)₂ → SiC₄H₁₂N* + C₂H₆N*)", "molecules_in_the_cell": 2, "molecules_per_nm2": 1.1, "height_Å": 4.0, "bonds_to_the_face_of_its_largest_fragment": {"Si–N": {"for_each_molecule": 1.0, "mean_Å": 1.73}, "N–Ti": {"for_each_molecule": 1.0, "mean_Å": 2.36}}, "share_of_the_face_hidden_from_above": 0.72, "widest_opening_from_above_Å": 2.9, "widest_opening_with_one_missing_Å": 9.0, "energy_of_adding_the_first_eV": {"r²SCAN+rVV10": -1.53, "rev-vdW-DF2": -1.19, "optB88-vdW": -1.41, "spread": "0.34 eV (22%)"}, "loss_by_heat": {"equation": "C₄H₁₂NSi* → CH₃* + C₃H₉NSi*", "doubts": ["Only the scission of one of each molecule's Si–C bonds was searched. Its other bonds may part far sooner.", "Some of these results are doubtful; see the notes after them."], "reaction_energy_eV": {"r²SCAN+rVV10": 1.44, "rev-vdW-DF2": 1.49, "optB88-vdW": 1.44, "spread": "0.05 eV (3%)"}, "vibrations": "calculated and estimated", "log10_rate_of_crossing_its_top_per_molecule_per_second": {"r²SCAN+rVV10": [-7.1, -3.3, -0.7], "rev-vdW-DF2": [-7.4, -3.5, -0.9], "optB88-vdW": [-7.6, -3.6, -1.0], "spread": [0.5, 0.3, 0.3]}, "notes_on_the_results": {"doubts": ["By r²SCAN+rVV10 at 250 °C its product mostly falls back, so its rate of crossing is an upper limit on its decomposing by this path.", "In C₄H₁₂NSi* → CH₃* + C₃H₉NSi* nothing was followed to the gas. Its products lie where the path ended, which may be far above their lowest places. So the molecule may decompose nearly as fast as it crosses that top."]}}, "loss_by_H₂": {"equation": "C₄H₁₂NSi* + H₂ → C₄H₁₃NSi + H*", "reaction_energy_with_the_by_product_in_the_gas_eV": {"r²SCAN+rVV10": 2.09, "rev-vdW-DF2": 1.86, "optB88-vdW": 2.05, "spread": "0.23 eV (11%)"}, "vibrations": "calculated", "log10_rate_per_molecule_per_second": {"r²SCAN+rVV10": [-24.6, -19.1, -15.4], "rev-vdW-DF2": [-23.7, -18.4, -14.8], "optB88-vdW": [-23.7, -18.4, -14.8], "spread": [0.9, 0.7, 0.6]}, "notes_on_the_results": {"doubts": ["Bonds other than its own changed too, and the energies include that."]}}}, "Si₃N₄": {"no_layer": "No layer was built, since by r²SCAN+rVV10 the whole molecule leaves within a second even at 100 °C, and no reaction that was found would leave a lasting product within an hour at 1 kPa and up to 400 °C."}}, "precursor_on_a_full_layer": {"TiN(100)": {"note": "These take the layer as given, though r²SCAN+rVV10 doesn't show it to stay at 350 °C.", "cell": "1.78 nm², with 214 atoms in the slab and its layer, 2×2 k-points and a cutoff of 510 eV", "not_searched": ["The clean face's reaction Ru(EtCp)₂ → Ru(EtCp)* + EtCp* wasn't searched here."], "whole_molecule": {"held_by": "no bond or hydrogen bond, going by distances", "shortest_distances_Å": {"its H to the face's Ti": 3.22}, "height_of_its_Ru_above_the_undisturbed_layer's_highest_heavy_atom_Å": 2.7, "bader_charge_of_the_bound_molecule_e": -0.02, "binding_energy_eV": {"r²SCAN+rVV10": -0.78, "rev-vdW-DF2": -0.65, "optB88-vdW": -0.91, "spread": "0.26 eV (33%)"}, "vibrations": "estimated", "desorption": {"log10_prefactor_per_second_at_250_C": 18.2, "log10_rate_constant_per_second": {"r²SCAN+rVV10": [10.2, 11.8, 12.8], "rev-vdW-DF2": [11.8, "at once", "at once"], "optB88-vdW": [8.7, 10.5, 11.8], "spread": [3.1, null, null]}}}}}, "precursor_on_a_layer_with_one_molecule_missing": {"TiN(100)": {"note": "These take the layer as given, though r²SCAN+rVV10 doesn't show it to stay at 350 °C.", "cell": "1.78 nm², with 187 atoms in the slab and its layer, 2×2 k-points and a cutoff of 510 eV", "not_searched": ["The clean face's reaction Ru(EtCp)₂ → Ru(EtCp)* + EtCp* wasn't searched here.", "The clean face's reaction Ru(EtCp)₂ → C₁₄H₁₇Ru* + H*, by C–H scission, with the H going to the face's N wasn't searched here."], "whole_molecule": {"held_by": "no bond or hydrogen bond, going by distances", "shortest_distances_Å": {"its H to the face's Ti": 2.4}, "height_of_its_Ru_above_the_undisturbed_layer's_highest_heavy_atom_Å": 1.8, "bader_charge_of_the_bound_molecule_e": -0.06, "binding_energy_eV": {"r²SCAN+rVV10": -1.13, "rev-vdW-DF2": -0.94, "optB88-vdW": -1.21, "spread": "0.27 eV (24%)"}, "vibrations": "estimated", "desorption": {"log10_prefactor_per_second_at_250_C": 18.2, "log10_rate_constant_per_second": {"r²SCAN+rVV10": [6.1, 8.4, 10.0], "rev-vdW-DF2": [8.4, 10.3, 11.5], "optB88-vdW": [5.1, 7.7, 9.3], "spread": [3.3, 2.6, 2.2]}}}}}, "comparison": {"about": "These are calculated steps on ideal slabs, and no forecast of whether or where a film grows, even where the methods agree. A rule that we built on such steps called 22 of 50 published cases of selective deposition rightly (44%), where always saying “no selectivity” gets 25. What follows comes from the same states as the rates above. The precursor's uptake is how often an empty site gains it for at least a second. Where the bound molecule stays that long, every collision is assumed to count, less any that a calculated saddle before that state turns back. Otherwise it's the collisions times the chance of its likeliest reaction that leaves its central atom there. It has a range where a product can fall back or carry that atom off, or where the whole molecule, if it ignored its neighbours, would fill most sites but leaves within a second, as the further step that uses that state up takes a second or no time. Where r²SCAN+rVV10 has a by-product leave within that second, its calculated exit is the further step, and gives no range. By our own criterion the inhibitor stays where a lone molecule takes the layer's form within 100 s at 100 Pa, and then can't return to the gas within a second. A form that loses an H to a metal, or an acidic one to a bare metallic nitride's N or a metal's adsorbed O (whose hop to the metal is assumed), stays instead unless it's over 0.2 eV uphill in free energy, with that H adsorbed or gone as H₂ at 0.1 Pa, and always where we lack the H's energy. The layer is then taken to be complete, unless heat removes one of its molecules, or takes one over the top of a scission on a metal (other than a β hydrogen's), within a second, which may only thin it, and the precursor then has no rate. Nor has it where a form that wouldn't last crosses such a top, or loses one of two fragments other than H, sooner than it returns to the gas. Otherwise, where no form stays the surface is taken to be clean, though a few molecules may still break there, and where only another form does, whose layer wasn't calculated, the precursor has no rate. A layer is full by our own cut-off on what a further molecule gains, and a missing molecule's site is as it was before the inhibitor came. Further bonds, cross-links and reactions of a molecule's leftover ligands are left out, and only a few sorts of loss were searched. A form that has given off a by-product is assumed not to return, though on a hydroxylated oxide it might, by taking a neighbouring OH's proton.", "the_inhibitor's_fate": {"TiN(100)": {"note": "These leave out a possible way of decomposing, which wasn't searched.", "r²SCAN+rVV10": ["stays", "stays", "doesn't stay"], "rev-vdW-DF2": ["reacts too slowly to stay", "doesn't stay", "doesn't stay"], "optB88-vdW": ["stays", "stays", "doesn't stay"]}, "Si₃N₄": {"r²SCAN+rVV10": ["reacts too slowly to stay", "reacts too slowly to stay", "reacts too slowly to stay"], "rev-vdW-DF2": ["reacts too slowly to stay", "reacts too slowly to stay", "reacts too slowly to stay"], "optB88-vdW": ["reacts too slowly to stay", "reacts too slowly to stay", "reacts too slowly to stay"], "HSE06-D3(BJ)": ["reacts too slowly to stay", "reacts too slowly to stay", "reacts too slowly to stay"], "ωB97M-V": ["reacts too slowly to stay", "reacts too slowly to stay", "reacts too slowly to stay"]}}, "log10_of_the_precursor's_uptake_on_TiN(100)_over_that_on_Si₃N₄": {"without the inhibitor": {"r²SCAN+rVV10": ["16.6 to 21.8", "13.5 to 17.7", "11.4 to 15.0"], "rev-vdW-DF2": ["14.8 to 18.7", "12.1 to 15.2", "10.2 to 12.9"], "optB88-vdW": ["14.2 to 17.1", "11.6 to 13.9", "9.8 to 11.8"], "spread": [4.7, 3.8, 3.2]}}, "at_250_C": {"the inhibitor": "By r²SCAN+rVV10, on TiN(100) the inhibitor stays, and on Si₃N₄ it reacts too slowly to stay. On TiN(100) the layer may decompose far sooner than calculated, by a scission that wasn't searched. On TiN(100) each of its molecules keeps a reactive group on its Si, whose further reactions are left out. By rev-vdW-DF2, on TiN(100) it doesn't stay.", "without the inhibitor": "By r²SCAN+rVV10, on TiN(100) the precursor is taken up by reacting (Ru(EtCp)₂ → C₁₄H₁₇Ru* + H*, by C–H scission, on the face's metal atoms), at about 10^-3 s⁻¹, or at about 10^1 s⁻¹ if the product of another path (Ru(EtCp)₂ → C₁₄H₁₇Ru* + H*, by C–H scission, with the H going to the face's N), which can fall back, is used up at once. On TiN(100) that holds only if the H that it loses doesn't return. On Si₃N₄ the precursor is taken up by reacting (N–H* + Ru(EtCp)₂ → N–Ru(EtCp)* + EtCpH), at under 10^-10 s⁻¹. On Si₃N₄ part of that reaction's way has no calculated top, so the rate may be too high. On Si₃N₄ that reaction may have an easier way than the one that is given, so the rate may be too low. Its calculated uptake is at least tenfold faster on TiN(100) by all 3 methods."}}, "run_times": {"about": "Measured hours of all the calculations that this pair draws on, most of which other records share. A card is a GPU.", "programs": ["dft", "dft", "PET-MAD-S 1.6.0", "simple-dftd3 1.7"], "r²SCAN+rVV10": {"core_hours": 1606.03, "card_hours": 0.33}, "rev-vdW-DF2": {"core_hours": 128.77}, "optB88-vdW": {"core_hours": 130.33}, "HSE06-D3(BJ)": {"core_hours": 0.11, "card_hours": 0.06}, "ωB97M-V": {"core_hours": 0.28, "card_hours": 0.1}, "searches, and other runs": {"core_hours": 541.85, "card_hours": 0.17}}}